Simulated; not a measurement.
{"formula": "MoO2Cl2·H2O", "space_group": "Pmn2_1", "property": "orbital make-up of the electronic states", "method": {"name": "r²SCAN+rVV10, with Löwdin's projections of the states", "program": "our DFT code", "known_error": "In our tests on 61 crystals, our DFT code and VASP agreed within 0.05 eV on a centre and 1 point on a share nine times in ten, but another choice of orbitals often changes a share by 10 to 60% of itself, and typically moves a centre by 0.1 eV, or by 0.3 for an early metal's d and 0.7 for a metal's p."}, "notes": ["Our DFT code projects the states on free atoms' orbitals, made orthogonal by Löwdin's method, and our own script averages over energy, so counts and shares are approximate.", "A shell's centre is the mean energy of the middle 80% of its filled states, over all its element's atoms, and its marks are the means around their 10% and 90% points. Its count includes its share of the bonds, so a formally empty shell has one too.", "What a shell has below the lowest energy that is counted, as in the 2s bands of N, O and F, is left out, so its count can be short.", "Energies are from the valence-band top, and states are counted down to −12 eV. A shell may have gaps between its marks, so its centre is a mean and needn't be a level. Weight in a distant band can pull a mark far out, and the centre too.", "The shares of the highest filled and the lowest empty state are means over any states that are degenerate with them. Those within 0.3 eV can differ, since a flatter band nearby can outweigh that state.", "The rest of the states lies in shells that aren't named, such as most elements' outer s, or in no orbital, as between the atoms. Most metals' empty p shells aren't projected on, so their neighbours' counts and shares take in part of that weight.", "The remaining notes are on the crystal's structure and ground state.", "The gap in r²SCAN+rVV10 is typically 20 to 30% too narrow, by our tests."], "structure": {"cell": {"a": 9.088, "b": 3.864, "c": 6.831}, "sites": [["Mo", "2a", 0, 0.1929, 0], ["O", "2a", 0, 0.2403, 0.2435], ["O", "2a", 0, 0.2476, 0.6676], ["O", "2a", 0, 0.7458, 0.9695], ["H", "4b", 0.0858, 0.3271, 0.5963], ["Cl", "4b", 0.2504, 0.2696, 0.9376]], "relaxed_in": "r²SCAN+rVV10", "starting_structure": "a calculated one from the Materials Project"}, "values": {"filled_shells": {"Mo 4d": {"electrons_per_atom": 3.5, "centre_eV": -3.59, "lower_mark_eV": -5.2, "upper_mark_eV": -2.2}, "O 2p": {"electrons_per_atom": 4.7, "centre_eV": -2.82, "lower_mark_eV": -6.2, "upper_mark_eV": -0.5}, "H 1s": {"electrons_per_atom": 0.3, "centre_eV": -6.63, "lower_mark_eV": -7.2, "upper_mark_eV": -3.2}, "Cl 3p": {"electrons_per_atom": 5.3, "centre_eV": -1.04, "lower_mark_eV": -3.2, "upper_mark_eV": -0.2}}, "shares_within_0.3_eV_of_the_valence_band_top_percent": {"Cl 3p": 75, "O 2p": 23, "Mo 4d": 1, "the rest": 1}, "shares_within_0.3_eV_of_the_conduction_band_bottom_percent": {"Mo 4d": 59, "Cl 3p": 24, "O 2p": 15, "the rest": 2}, "shares_of_the_highest_filled_state_percent": {"Cl 3p": 69, "O 2p": 30, "the rest": 1}, "shares_of_the_lowest_empty_state_percent": {"Mo 4d": 58, "Cl 3p": 28, "O 2p": 13, "the rest": 1}}, "ground_state": {"method": "r²SCAN+rVV10", "program": "our DFT code", "energy_above_hull_meV_per_atom": 0, "magnetic_order": "none"}, "run_times": {"this_property": ["Our DFT code, r²SCAN+rVV10 single point with density of states (16 atoms, 84 k-points, 672-point k-mesh for the density of states): 30 s on 16 vCPUs (AMD EPYC)."]}}